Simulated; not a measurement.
{"formula": "Bi2Se3", "space_group": "C2/m", "property": "refractive index and optical absorption", "method": {"name": "r²SCAN+rVV10 by independent particles, moved to HSE06's gap, without excitons, local fields, phonons or spin–orbit coupling", "program": "dft", "known_error": "In our test on PbTe, whose gap spin–orbit coupling nearly closes, this method falsely made it a solar cell of 28% efficiency."}, "notes": ["Local fields would lower the index and the absorption most for light polarised perpendicular to its layers. In our tests on four layered semiconductors, that index less the one within the layers was 0.2 to 0.6 too high, so a large birefringence may be half the real one, and a small one many times too small or of the wrong sign. If p, d or f levels of Bi form a band edge, spin–orbit coupling mixes them, which can brighten a weak or forbidden transition, though not one that parity forbids, and can shrink the spread between polarisations.", "The onsets share the error of HSE06's gap. In our tests on 56 compounds of Tl, Pb or Bi, HSE06 without spin–orbit coupling missed the measured gap by 0.5 eV on average, and was usually too wide.", "Coordinates of k are in the reciprocal axes of the conventional cell.", "The remaining notes are on the crystal's structure and ground state.", "A crystal with this formula and space group has been made, but this one began from another, predicted structure, and needn't have the same arrangement of atoms.", "The ground state's two gaps alone don't show whether spin–orbit coupling has inverted the bands.", "Without spin–orbit coupling, the gap in r²SCAN+rVV10 of a compound of Pb, Bi or Po can be far wider than the real one, as it is in PbTe and Bi₂Te₃.", "With spin–orbit coupling a gap in r²SCAN+rVV10 is usually too narrow, unless the bands are inverted, so it needn't be nearer the real one than the gap without."], "caution": "Some of these results are doubtful; see the notes after them.", "values": {"refractive_index_at_long_wavelengths": 3.78, "electronic_permittivity": 14.3, "refractive_index_at_589_nm": 5.0, "refractive_index_at_589_nm_by_polarisation": {"at 18° from a": 4.61, "at 12° from c": 4.91, "along b": 5.45}, "birefringence_at_long_wavelengths": 0.243, "birefringence_at_589_nm": 0.841, "abbe_number": null, "onset_of_direct_absorption_at_1_per_μm_eV": 1.49, "onset_above_band_gap_eV": 0.13, "onset_of_direct_absorption_at_10_per_μm_eV": 1.81, "direct_absorption_at_589_nm_per_μm": 17, "efficiency_of_an_ideal_solar_cell_0.5_μm_thick_by_direct_absorption_percent": 29.6}, "measured": ["Measured on Bi2Se3 (R-3m): electronic permittivity 29 (in the basal plane, 298 K, free-carrier (Drude) part separated, infrared reflectance oscillator fit).", "Measured on Bi2Se3 (R-3m): electronic permittivity 29 (in the basal plane, 298 K, from oscillator fit, free-carrier term separated, infrared reflectance).", "Measured on Bi2Se3 (R-3m): electronic permittivity 29 (single crystal, in the basal plane, infrared optics)."], "structure": {"cell": {"a": 14.631, "b": 4.113, "c": 9.936, "beta": 95.4}, "sites": [["Bi", "4i", 0.1193, 0, 0.472], ["Bi", "4i", 0.3125, 0, 0.8677], ["Se", "4i", 0.1261, 0, 0.9515], ["Se", "4i", 0.273, 0, 0.3394], ["Se", "4i", 0.4671, 0, 0.6913]], "relaxed_in": "r²SCAN+rVV10", "starting_structure": "a calculated one from the Open Quantum Materials Database"}, "ground_state": {"method": "r²SCAN+rVV10", "program": "dft", "energy_above_hull_meV_per_atom": 33, "magnetic_order": "none"}, "notes_on_the_results": {"notes": ["Spin–orbit coupling takes much of HSE06's gap, so this spectrum, which lacks it, may be far from the real one.", "Every transition is moved up by 0.25 eV, which makes the least direct gap 1.37 eV, as in HSE06. That is also its band gap, to within 0.02 eV.", "The transition across r²SCAN+rVV10's least direct gap, at a point near k = (0.43, 0, −0.41), is weak: its Kane energy 2|p|²/m is 0.74 eV, as a mean over polarisations. The first transition at that point whose mean Kane energy is 1 eV or more lies 0.42 eV higher.", "Some polarisation reaches 1 per μm at 1.43 eV, and at 1.57 eV all of them do, a spread of 0.14 eV. The first polarisation lies at 32° from a and the last along b, 90° apart.", "Up to 8 eV, the mean ε₂, smoothed by 0.1 eV, has a peak of 26 at 3.1 eV.", "Light of 589 nm lies above the direct gap, so the index there is the real part of a complex one, which we haven't tested and which can change fast with the wavelength. The mean index rises by 0.2348 from 656 to 486 nm, for an Abbe number of 17.0, which doesn't count, since the crystal absorbs at or near those wavelengths.", "Sunlight (AM1.5G) offers 34.4 mA/cm² above the band gap of 1.36 eV, of which a film 500 nm thick on a mirror, with no reflection at its front, absorbs 30.3. With only the radiative loss of a perfect absorber with that gap, a film's efficiency would be 29.6%.", "Spin–orbit coupling, which is left out, narrows the least direct gap by 0.56 eV, and may move the onsets by as much. A solar cell's efficiency could be far from this one.", "The remaining notes are on the crystal's structure and ground state.", "The crystal lies 33 meV per atom above another structure of this formula, a measured one (COD 9011965) in space group R-3m."]}, "run_times": {"this_property": ["HSE06 single point with band energies (10 atoms, 60 k-points, bands at 9 k-points): 27 s on 16 vCPUs (AMD EPYC).", "r²SCAN+rVV10 single point with independent-particle optics (10 atoms, 60 k-points, 131 bands, k·p interpolation between the k-points): 53 s on 4 vCPUs (AMD EPYC).", "r²SCAN+rVV10 single point with independent-particle optics (10 atoms, 60 k-points, 1 k-point for the optics, 17 empty bands): 27 s on 4 vCPUs (AMD EPYC).", "Together these used 13 vCPU-minutes."]}}